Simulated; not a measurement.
{"formula": "LaScO2Te", "space_group": "Cmcm", "property": "orbital make-up of the electronic states", "method": {"name": "r²SCAN, with Löwdin's projections of the states", "program": "our DFT code", "known_error": "In our tests on 61 crystals, our DFT code and VASP agreed within 0.05 eV on a centre and 1 point on a share nine times in ten, but another choice of orbitals often changes a share by 10 to 60% of itself, and typically moves a centre by 0.1 eV, or by 0.3 for an early metal's d and 0.7 for a metal's p."}, "notes": ["Our DFT code projects the states on free atoms' orbitals, made orthogonal by Löwdin's method, and our own script averages over energy, so counts and shares are approximate.", "A shell's centre is the mean energy of the middle 80% of its filled states, over all its element's atoms, and its marks are the means around their 10% and 90% points. Its count includes its share of the bonds, so a formally empty shell has one too.", "What a shell has below the lowest energy that is counted, as in the 2s bands of N, O and F, is left out, so its count can be short.", "Energies are from the valence-band top, and states are counted down to −12 eV, or −17 for Te 5s. A shell may have gaps between its marks, so its centre is a mean and needn't be a level. Weight in a distant band can pull a mark far out, and the centre too.", "The shares of the highest filled and the lowest empty state are means over any states that are degenerate with them. Those within 0.3 eV can differ, since a flatter band nearby can outweigh that state.", "The rest of the states lies in shells that aren't named, such as most elements' outer s, or in no orbital, as between the atoms. Most metals' empty p shells aren't projected on, so their neighbours' counts and shares take in part of that weight.", "The d shells of La and Sc are wide enough to take in part of the neighbours' states, so their weight in the filled states can be too high.", "The f shell of La is empty in the free atom, so its count is mixed in from other states, and its weight in the filled states depends much on the projection.", "r²SCAN puts the empty f levels of La too low, so their share of the lowest empty states can be too high.", "These states are calculated without spin–orbit coupling, which would split Te 5p.", "The remaining notes are on the crystal's structure and ground state.", "The gap in r²SCAN is typically 20 to 30% too narrow, by our tests.", "With spin–orbit coupling a gap in r²SCAN is usually too narrow, so it needn't be nearer the real one than the gap without."], "structure": {"cell": {"a": 5.635, "b": 12.644, "c": 5.538}, "sites": [["La", "4c", 0, 0.1035, 0.25], ["Sc", "4c", 0, 0.4358, 0.25], ["O", "8e", 0.2677, 0, 0], ["Te", "4c", 0, 0.7507, 0.25]], "relaxed_in": "r²SCAN", "starting_structure": "a calculated one from the Alexandria database"}, "values": {"filled_shells": {"La 5d": {"electrons_per_atom": 1.5, "centre_eV": -3.77, "lower_mark_eV": -7.4, "upper_mark_eV": -1.2}, "La 4f": {"electrons_per_atom": 0.2, "centre_eV": -2.79, "lower_mark_eV": -4.9, "upper_mark_eV": -0.6}, "Sc 3d": {"electrons_per_atom": 1.2, "centre_eV": -4.15, "lower_mark_eV": -5.1, "upper_mark_eV": -1.9}, "O 2p": {"electrons_per_atom": 4.8, "centre_eV": -4.12, "lower_mark_eV": -5.1, "upper_mark_eV": -2.8}, "Te 5s": {"electrons_per_atom": 1.7, "centre_eV": -10.25, "lower_mark_eV": -10.6, "upper_mark_eV": -9.4}, "Te 5p": {"electrons_per_atom": 4.7, "centre_eV": -1.73, "lower_mark_eV": -3.3, "upper_mark_eV": -0.4}}, "shares_within_0.3_eV_of_the_valence_band_top_percent": {"Te 5p": 80, "La 5d": 9, "O 2p": 4, "La 4f": 3, "Sc 3d": 2, "the rest": 2}, "shares_within_0.3_eV_of_the_conduction_band_bottom_percent": {"Sc 3d": 50, "La 5d": 23, "Te 5p": 5, "La 4f": 4, "O 2p": 3, "the rest": 16}, "shares_of_the_highest_filled_state_percent": {"Te 5p": 82, "La 5d": 7, "O 2p": 5, "La 4f": 3, "Sc 3d": 1, "the rest": 2}, "shares_of_the_lowest_empty_state_percent": {"Sc 3d": 52, "La 5d": 20, "Te 5p": 4, "O 2p": 3, "La 4f": 1, "Te 5s": 1, "the rest": 20}}, "ground_state": {"method": "r²SCAN", "program": "our DFT code", "energy_above_hull_meV_per_atom": 86, "magnetic_order": "none"}, "run_times": {"this_property": ["Our DFT code, r²SCAN single point with density of states (10 atoms, 5×5×5 k-mesh, 1,210-point k-mesh for the density of states): 17 s on 16 vCPUs (AMD EPYC)."]}}